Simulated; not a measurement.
{"material": "amorphous SiO₂/largely crystalline HfO₂ with an oxide layer of 75% Nd and 25% Mo", "family": "dipole layers between amorphous silica and largely crystalline hafnia", "design": {"dopant": "Nd", "codopant": "Mo", "share": 25}, "added_cations_1e14_per_cm2": {"Mo": 1.81, "Nd": 5.44}, "method": "Learned potentials made this structure. NEP89 quenched the two films, and PET-MAD relaxed them, and then, with every mass set to 25 u, melted the middle of the stack at 5000 K, held it at 3200 K for 4.5 ps, cooled it to 1400 K in 9 ps and then to 100 K, and relaxed it. r²SCAN in our DFT code at 500 eV (PAW, Γ point, dipole correction) then relaxed it for up to 12 steps, towards 0.12 eV/Å. Atoms tagged 0 stayed where the potentials put them, and those tagged 2 moved as one body. The undoped stacks' and crystalline oxides' values were calculated beforehand in our DFT code, with the same PAW files. A threshold shift is the vacuum step of a blank, which is the same stack with a layer of HfO₂, less this stack's. The learned potential is poor for open 4f shells, so it melted La in place of Nd, and only the DFT relaxation tells the two apart. There Nd is trivalent, with its 4f electrons held in the core, so their levels are left out of the gap.", "check_against_measurements": "This method missed its check: for six elements, differences between mean shifts were 0.32 V off, where 0.25 was allowed and predicting no change gives 0.44. That supports a large change's direction, and not its size. The other quantities are unchecked. No measured shift was compared for Mo. No measured shift was compared for Nd.", "limits": "There is no silicon channel, gate metal or fixed charge, and the layer was put at the interface by hand. The potentials have no explicit long-range electrostatics. PET-MAD's energies favour large dipoles more than r²SCAN's do, so it probably exaggerates differences between layers. The slab's free faces can set its gap. The melt's height is fixed by an assumed volume for each oxide, which the added thickness mostly repeats.", "note": "This is one small glass. Its step scatters from glass to glass by 0.6 to 1.2 V, depending on the layer, so only the mean of many is a prediction. A state's shares are as our DFT code divides it among the atoms, and another division would give other shares.", "caution": "Some of these results are doubtful; see the notes after them.", "zero_of_the_shifts": "The blank only adds HfO₂ to HfO₂, which should shift nothing, yet its vacuum step lies 0.26 ± 0.05 V from that of the stack with no layer, for an unknown cause. So the zero of these shifts is unsure by about that much, and those from the blank were mostly more negative than the measured ones.", "threshold_shift_of_all_cells_V": {"mean": -0.444, "standard_error": 0.076, "cells": 126, "mean_from_the_stack_with_no_layer": -0.181}, "r2SCAN": {"vacuum_step_hafnia_less_silica_eV": -0.685, "slab_gap_eV": 3.181, "highest_filled_state_shares": {"O": 0.96, "Si": 0.0, "Hf": 0.03, "Mo": 0.0, "Nd": 0.01}, "lowest_empty_state_shares": {"O": 0.4, "Si": 0.0, "Hf": 0.03, "Mo": 0.54, "Nd": 0.02}, "threshold_shift_V": -0.049, "largest_force_left_eV_per_angstrom": 0.093, "dopants": {"Mo": {"effective_coordination_number": 3.85, "oxygen_bond_angstrom": 1.777, "share_of_its_oxygens_on_Si": 0.22, "share_of_its_oxygens_on_Hf": 0.22}, "Nd": {"effective_coordination_number": 5.72, "oxygen_bond_angstrom": 2.422, "share_of_its_oxygens_on_Si": 0.41, "share_of_its_oxygens_on_Hf": 0.53}}, "Si_O_Si_bridges": 42, "oxygens_on_one_Si": 12, "O_O_bonds": 0}, "structure_from_the_learned_potentials": {"cell_angstrom": [10.5, 10.5, 30.0], "elements": "O O Si O O O O O O O Si O O O Si Si O O Si Si O O Si Si O O Si O Si Si O Si Si Si Si Si O Si Si O Si O Si O O O O O Si O O O O O O Si O O O O O O O Si O O Si O O O O O O Hf Hf Hf O O O Hf O O O O O Hf O O O Hf Hf Hf O O O Hf O O O O O Hf O O O O O O O Hf O O O O Hf O Hf O O Hf Hf O O O Hf O O O O O Hf O Hf Hf Hf Hf O Hf O O O Hf O Hf O O Mo O O Nd Nd O O O Mo Nd Nd O O O Nd O O O O Nd O", "tags": "10100010110100101111011010000011100011111111101011110000100000100001011122112221211122111112122221211212212122121111121221112222222111121112222111111111111111111111111", "positions_angstrom": [[8.562, 8.785, 10.168], [10.096, 2.97, 6.207], [1.687, 9.877, 11.33], [10.276, 7.886, 8.33], [8.275, 9.634, 7.686], [0.673, 5.413, 7.448], [8.272, 4.962, 10.426], [6.567, 9.819, 5.542], [1.249, 6.463, 9.904], [1.301, 0.492, 12.454], [7.968, 6.648, 6.556], [4.752, 3.444, 13.393], [10.433, 0.871, 7.751], [6.603, 4.826, 8.548], [6.0, 6.897, 12.31], [10.237, 1.318, 6.196], [3.625, 2.364, 11.313], [5.752, 1.25, 12.349], [7.036, 0.671, 13.198], [1.712, 5.209, 10.804], [8.426, 7.992, 5.7], [6.021, 9.462, 10.721], [5.1, 2.691, 12.01], [3.906, 7.888, 8.106], [2.16, 5.556, 12.298], [9.047, 0.356, 5.572], [1.273, 0.52, 8.582], [5.052, 3.951, 6.726], [8.095, 9.594, 6.074], [8.754, 8.41, 8.638], [6.032, 3.515, 10.931], [4.515, 8.934, 10.993], [3.126, 2.739, 9.799], [2.573, 0.771, 6.042], [4.541, 2.48, 7.177], [5.128, 10.182, 6.207], [3.331, 9.961, 11.337], [9.078, 2.915, 12.843], [7.501, 9.124, 11.323], [7.36, 7.798, 12.273], [6.678, 4.821, 10.179], [4.652, 7.864, 12.232], [1.611, 4.553, 16.42], [2.722, 4.303, 9.891], [7.118, 5.628, 17.019], [2.347, 10.496, 7.478], [6.653, 10.207, 14.386], [4.578, 6.407, 7.957], [9.449, 3.865, 10.228], [0.295, 4.391, 10.966], [5.96, 6.073, 10.912], [9.035, 2.625, 11.203], [7.896, 7.128, 8.125], [5.435, 1.147, 6.889], [3.135, 2.264, 6.381], [9.962, 4.317, 7.169], [8.013, 10.397, 12.133], [4.354, 2.448, 8.783], [2.32, 7.533, 7.867], [6.473, 6.124, 6.198], [8.878, 5.3, 6.446], [1.109, 0.936, 5.361], [4.036, 8.271, 9.634], [0.96, 6.769, 8.342], [9.624, 3.639, 8.616], [4.681, 8.892, 7.092], [5.628, 5.337, 7.349], [1.845, 1.876, 9.317], [3.78, 10.468, 5.283], [1.102, 8.605, 12.154], [8.636, 4.453, 13.208], [1.097, 9.996, 9.82], [5.737, 5.644, 22.707], [6.991, 2.142, 24.288], [3.234, 7.632, 17.757], [2.886, 1.854, 20.592], [8.46, 5.646, 22.893], [5.737, 2.143, 22.706], [5.699, 0.393, 24.663], [8.779, 6.62, 17.284], [5.698, 7.399, 24.662], [4.401, 0.433, 21.07], [4.336, 7.746, 16.062], [1.888, 10.425, 20.458], [0.445, 3.895, 24.654], [9.576, 7.394, 23.181], [1.919, 0.302, 14.912], [8.799, 2.667, 18.751], [2.178, 9.29, 17.546], [1.349, 0.296, 18.444], [8.464, 9.165, 19.886], [6.994, 9.141, 24.288], [8.148, 8.368, 17.902], [3.212, 2.145, 22.902], [5.74, 9.14, 22.705], [9.574, 3.894, 23.18], [0.445, 0.394, 24.655], [7.081, 7.721, 20.506], [8.461, 9.144, 22.894], [5.598, 2.75, 18.634], [1.376, 4.783, 14.798], [4.324, 7.397, 23.192], [1.6, 7.946, 14.549], [8.141, 7.393, 24.711], [2.886, 3.895, 24.714], [4.307, 7.38, 21.155], [5.698, 3.897, 24.663], [3.809, 3.72, 21.001], [8.139, 3.894, 24.707], [1.736, 9.143, 24.288], [1.492, 4.948, 20.174], [0.444, 7.394, 24.655], [2.419, 5.932, 16.771], [6.785, 10.287, 19.716], [8.116, 5.884, 20.71], [0.107, 1.18, 17.052], [0.985, 8.659, 20.661], [0.488, 5.638, 22.698], [0.35, 4.329, 17.41], [1.738, 5.642, 24.287], [6.993, 5.644, 24.288], [1.063, 2.243, 19.678], [2.176, 7.416, 19.718], [3.178, 1.362, 18.653], [9.575, 0.395, 23.182], [3.209, 9.147, 22.902], [2.885, 0.395, 24.717], [3.21, 5.646, 22.901], [0.484, 2.142, 22.7], [8.141, 0.393, 24.71], [4.326, 0.395, 23.194], [9.002, 0.301, 21.026], [0.03, 3.971, 19.44], [3.238, 5.693, 20.54], [5.331, 9.052, 20.467], [4.326, 3.897, 23.191], [6.753, 4.692, 20.028], [4.215, 2.297, 17.167], [9.222, 4.053, 21.066], [0.486, 9.14, 22.7], [8.458, 2.144, 22.894], [1.738, 2.144, 24.286], [2.884, 7.395, 24.716], [5.797, 4.724, 18.251], [4.818, 0.836, 16.179], [7.858, 2.054, 13.565], [8.97, 1.928, 17.116], [5.096, 4.02, 16.422], [2.498, 3.147, 16.347], [10.334, 6.112, 13.52], [3.419, 6.401, 14.431], [9.642, 7.621, 21.031], [9.897, 9.651, 14.41], [9.248, 5.755, 19.056], [1.031, 9.582, 13.98], [7.224, 2.002, 20.559], [6.73, 4.227, 14.743], [0.005, 2.639, 13.486], [7.792, 0.68, 17.056], [9.437, 6.569, 15.461], [2.142, 2.458, 13.822], [10.426, 9.387, 19.135], [8.58, 3.148, 15.948], [4.746, 8.669, 18.631], [5.813, 6.119, 13.685], [6.036, 9.466, 16.463], [4.211, 5.79, 18.788]]}, "structure_after_r2SCAN": {"cell_angstrom": [10.5, 10.5, 30.0], "elements": "O O Si O O O O O O O Si O O O Si Si O O Si Si O O Si Si O O Si O Si Si O Si Si Si Si Si O Si Si O Si O Si O O O O O Si O O O O O O Si O O O O O O O Si O O Si O O O O O O Hf Hf Hf O O O Hf O O O O O Hf O O O Hf Hf Hf O O O Hf O O O O O Hf O O O O O O O Hf O O O O Hf O Hf O O Hf Hf O O O Hf O O O O O Hf O Hf Hf Hf Hf O Hf O O O Hf O Hf O O Mo O O Nd Nd O O O Mo Nd Nd O O O Nd O O O O Nd O", "tags": "10100010110100101111011010000011100011111111101011110000100000100001011122112221211122111112122221211212212122121111121221112222222111121112222111111111111111111111111", "positions_angstrom": [[8.572, 8.782, 10.163], [10.096, 2.97, 6.207], [1.699, 9.885, 11.302], [10.276, 7.886, 8.33], [8.275, 9.634, 7.686], [0.673, 5.413, 7.448], [8.299, 4.976, 10.41], [6.567, 9.819, 5.542], [1.249, 6.48, 9.896], [1.324, 0.492, 12.422], [7.968, 6.648, 6.556], [4.753, 3.487, 13.387], [10.433, 0.871, 7.751], [6.603, 4.826, 8.548], [6.041, 6.959, 12.272], [10.237, 1.318, 6.196], [3.612, 2.411, 11.318], [5.758, 1.304, 12.311], [7.063, 0.724, 13.126], [1.751, 5.225, 10.762], [8.426, 7.992, 5.7], [6.03, 9.502, 10.687], [5.098, 2.745, 12.001], [3.906, 7.888, 8.106], [2.249, 5.613, 12.22], [9.047, 0.356, 5.572], [1.273, 0.52, 8.582], [5.052, 3.951, 6.726], [8.095, 9.594, 6.074], [8.754, 8.41, 8.638], [6.024, 3.584, 10.936], [4.529, 8.966, 10.971], [3.124, 2.744, 9.79], [2.573, 0.771, 6.042], [4.541, 2.48, 7.177], [5.128, 10.182, 6.207], [3.344, 9.998, 11.285], [9.138, 2.936, 12.834], [7.513, 9.189, 11.299], [7.373, 7.891, 12.281], [6.703, 4.863, 10.172], [4.674, 7.898, 12.212], [1.771, 4.507, 16.247], [2.728, 4.312, 9.829], [7.184, 5.692, 16.765], [2.347, 10.496, 7.478], [6.722, 10.185, 14.249], [4.578, 6.407, 7.957], [9.475, 3.877, 10.229], [0.328, 4.418, 10.96], [6.023, 6.158, 10.859], [9.082, 2.635, 11.194], [7.896, 7.128, 8.125], [5.435, 1.147, 6.889], [3.135, 2.264, 6.381], [9.962, 4.317, 7.169], [8.044, 10.502, 12.026], [4.354, 2.448, 8.783], [2.32, 7.533, 7.867], [6.473, 6.124, 6.198], [8.878, 5.3, 6.446], [1.109, 0.936, 5.361], [4.048, 8.272, 9.627], [0.96, 6.769, 8.342], [9.624, 3.639, 8.616], [4.681, 8.892, 7.092], [5.628, 5.337, 7.349], [1.845, 1.874, 9.32], [3.78, 10.468, 5.283], [1.132, 8.598, 12.101], [8.732, 4.49, 13.155], [1.088, 9.988, 9.801], [5.834, 5.722, 22.459], [7.089, 2.22, 24.041], [3.342, 7.678, 17.536], [2.949, 1.912, 20.373], [8.557, 5.724, 22.646], [5.835, 2.22, 22.459], [5.797, 0.471, 24.416], [8.83, 6.712, 17.061], [5.795, 7.477, 24.415], [4.48, 0.498, 20.833], [4.447, 7.791, 15.868], [1.969, 10.483, 20.227], [0.542, 3.972, 24.407], [9.673, 7.472, 22.934], [2.111, 0.238, 14.812], [8.888, 2.66, 18.577], [2.24, 9.31, 17.347], [1.437, 0.356, 18.193], [8.538, 9.263, 19.647], [7.091, 9.219, 24.041], [8.165, 8.459, 17.657], [3.309, 2.223, 22.655], [5.837, 9.217, 22.457], [9.672, 3.972, 22.933], [0.543, 0.472, 24.408], [7.178, 7.806, 20.273], [8.559, 9.221, 22.647], [5.745, 2.794, 18.465], [1.551, 4.718, 14.622], [4.421, 7.475, 22.945], [1.727, 7.858, 14.431], [8.238, 7.47, 24.464], [2.984, 3.972, 24.467], [4.383, 7.476, 20.912], [5.796, 3.974, 24.416], [3.905, 3.795, 20.769], [8.236, 3.972, 24.459], [1.834, 9.221, 24.041], [1.6, 4.985, 19.909], [0.542, 7.472, 24.408], [2.586, 5.888, 16.577], [6.864, 10.387, 19.488], [8.241, 5.961, 20.467], [0.183, 1.237, 16.805], [1.067, 8.727, 20.406], [0.585, 5.716, 22.451], [0.488, 4.29, 17.195], [1.835, 5.72, 24.039], [7.09, 5.722, 24.04], [1.147, 2.285, 19.441], [2.244, 7.458, 19.492], [3.27, 1.401, 18.451], [9.672, 0.473, 22.935], [3.307, 9.225, 22.655], [2.983, 0.473, 24.47], [3.308, 5.724, 22.653], [0.582, 2.22, 22.453], [8.238, 0.471, 24.462], [4.423, 0.473, 22.946], [9.069, 0.391, 20.793], [0.131, 4.01, 19.209], [3.331, 5.76, 20.317], [5.423, 9.136, 20.231], [4.423, 3.975, 22.944], [6.879, 4.772, 19.799], [4.375, 2.297, 17.018], [9.331, 4.136, 20.829], [0.584, 9.217, 22.453], [8.555, 2.221, 22.647], [1.836, 2.222, 24.039], [2.981, 7.472, 24.468], [5.901, 4.779, 18.043], [4.959, 0.834, 16.049], [7.858, 2.12, 13.525], [9.041, 1.977, 16.918], [5.181, 4.048, 16.255], [2.628, 3.086, 16.164], [10.515, 6.008, 13.432], [3.523, 6.333, 14.322], [9.729, 7.699, 20.783], [10.047, 9.628, 14.442], [9.354, 5.823, 18.79], [1.152, 9.517, 13.939], [7.32, 2.067, 20.332], [6.792, 4.263, 14.626], [0.046, 2.624, 13.481], [7.864, 0.733, 16.83], [9.622, 6.62, 15.323], [2.201, 2.361, 13.784], [10.495, 9.477, 18.895], [8.602, 3.268, 15.835], [4.836, 8.738, 18.395], [5.866, 6.119, 13.608], [6.141, 9.462, 16.321], [4.339, 5.862, 18.589]]}, "notes_on_the_results": {"known_limit": "Where our DFT code holds a lanthanide's 4f shell in the core, it uses pslibrary's PAW files with an added f projector. That projector was set by agreement with VASP, so a repeat in VASP isn't wholly independent. "}, "run_times": ["melt and quench of 2 cells with the learned potential PET-MAD, 64 runs (167 atoms): 3,159 to 6,174 s each on 4 vCPUs (AMD EPYC).", "r²SCAN relaxation in our DFT code, 128 runs (167 atoms): 173 to 892 s each on 16 vCPUs (AMD EPYC, Intel Xeon).", "HSE06 single point in our DFT code, 4 runs (167 atoms): 528 to 905 s each on 16 vCPUs (AMD EPYC)."]}